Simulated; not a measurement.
{"formula": "SrTiO3", "space_group": "Pm-3m", "property": "relaxed structure and ground state", "method": {"name": "r²SCAN", "program": "VASP 6.6.1", "in_general": "The crystal is relaxed with density functional theory in VASP, a plane-wave PAW code, using r²SCAN, a meta-GGA functional, with spin. DFT starts from a learned potential's guess (PET-MAD or PET-OMat) where that lies near the starting structure, and from the starting structure too where the guess goes far. A few collinear magnetic orders are tried wherever a moment survives, and the relaxation keeps the starting symmetry unless such an order lowers it. All this is at 0 K, for perfectly ordered crystals, without zero-point energy, spin–orbit coupling, a Hubbard U or long-range dispersion forces. VASP gives the energies, forces and stresses, and our own optimiser moves the atoms and the cell, with the stress corrected for the finite cutoff."}, "structure": {"cell": {"a": 3.906}, "sites": [["Sr", "1a", 0, 0, 0], ["Ti", "1b", 0.5, 0.5, 0.5], ["O", "3c", 0, 0.5, 0.5]], "relaxed_in": "r²SCAN", "starting_structure": "a measured one from the Crystallography Open Database", "before_relaxation": {"space_group": "Pm-3m", "cell": {"a": 3.905}, "sites": [["Sr", "1a", 0, 0, 0], ["Ti", "1b", 0.5, 0.5, 0.5], ["O", "3c", 0, 0.5, 0.5]]}}, "values": {"volume_Å3_per_atom": 11.92, "density_g_per_cm3": 5.11, "formation_energy_eV_per_atom": -3.467, "cohesive_energy_eV_per_atom": 6.44, "band_gap_eV": 2.25, "least_direct_gap_eV": 2.63, "magnetic_order": "none"}, "measured": ["Measured at an unlisted temperature: a = 3.905 Å (Longo et al., Physical Chemistry Chemical Physics, 2010; COD 7212245). The relaxed volume is 0.1% larger."], "notes_on_the_results": {"notes": ["Relaxed SrTiO₃: space group Pm-3m, 5 atoms in the primitive cell, 11.92 Å³ per atom, 5.11 g/cm³", "Neighbours: Sr has 12 O at 2.76 Å [SrO₁₂ cuboctahedron]. Ti has 6 O at 1.95 Å [TiO₆ octahedron]. O has 2 Ti at 1.95 Å (180° apart) and 4 Sr at 2.76 Å. The shortest Sr–Ti distance is 3.38 Å, Sr–Sr 3.91 Å and Ti–Ti 3.91 Å.", "Formation energy: −3.467 eV per atom, from fcc Sr (space group Fm-3m, ferromagnetic in r²SCAN, unlike the real metal; the moments lower it by about 8 meV per atom), ω-Ti (space group P6/mmm, lower in r²SCAN than its usual form) and O₂ molecules.", "Cohesive energy: 6.44 eV per atom, from free atoms. The elements' own are Sr 1.79, Ti 4.67, O 2.81.", "Magnetism: no moments survive from a start with parallel spins.", "Band gap (r²SCAN): 2.25 eV, indirect, from R to Γ. The least direct gap is 2.63 eV, at Γ."]}, "run_times": {"this_calculation": ["VASP, r²SCAN single point, 2 runs (5 atoms): 36 s (5×5×5 k-mesh, spin-polarised, light settings) and 37 s (500 k-points) on 4 vCPUs (AMD EPYC).", "The learned potential PET-OMat, finite-difference Hessian to precondition DFT's relaxation (5 atoms): 10 s on 4 vCPUs (Intel Xeon).", "VASP, r²SCAN relaxation (5 atoms, 5×5×5 k-mesh, 2 steps): 55 s on 4 vCPUs (AMD EPYC).", "VASP, r²SCAN single point with band energies (5 atoms, 128 k-points, bands at 49 k-points): 50 s on 4 vCPUs (AMD EPYC).", "Together these used 13 vCPU-minutes."]}}